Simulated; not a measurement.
{"formula": "Mg2PtSn", "space_group": "P6_3/mmc", "property": "band gap", "method": {"name": "HSE06, without phonons or spin–orbit coupling", "program": "dft", "known_error": "In our tests HSE06 closed several narrow gaps, of up to 0.3 eV, and an optical one of 0.75 eV. A zero can also be false where the real crystal has a lower symmetry."}, "structure": {"cell": {"a": 4.611, "c": 8.467}, "sites": [["Mg", "4f", "1/3", "2/3", 0.5762], ["Pt", "2c", "1/3", "2/3", 0.25], ["Sn", "2b", 0, 0, 0.25]], "relaxed_in": "r²SCAN", "starting_structure": "a calculated one, made by putting other elements into a structure from the Materials Project or the Crystallography Open Database and relaxing it with the learned potential PET-OMat"}, "values": {"band_gap_eV": 0.0, "band_gap_with_spin_orbit_eV": null}, "ground_state": {"method": "r²SCAN", "program": "dft", "energy_above_hull_meV_per_atom": 20, "band_gap_eV": 0.0, "band_gap_with_spin_orbit_eV": 0.0, "magnetic_order": "none"}, "notes_on_the_results": {"notes": ["HSE06 with spin–orbit coupling wasn't run, since so plain a metal would have no gap with it either.", "The remaining notes are on the crystal's structure and ground state.", "The crystal lies 20 meV per atom above another structure of this formula, one built by analogy with a form of CaMgPtSn, in space group Cmc2_1."]}, "run_times": {"this_property": ["HSE06 single point with band energies (8 atoms, 144 k-points, bands at 3 k-points): 13 s on 16 vCPUs (AMD EPYC)."]}}